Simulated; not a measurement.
{"defect": "interstitial Cu", "place": "2.3 Å into the Si₀.₇₅Ge₀.₂₅ from interface 2, strained Si₀.₇₅Ge₀.₂₅(001) under SiO₂", "stack": "SiO₂ on strained Si₀.₇₅Ge₀.₂₅(001)", "series": ["an interstitial at one place by the interface (at atom O205) in a stack of SiO₂ on strained Si₀.₇₅Ge₀.₂₅(001), by its element"], "model": "The clean cell has 208 atoms and is 10.9 × 10.9 Å in the plane. It repeats 18 Å of Si₀.₇₅Ge₀.₂₅ and 12 Å of amorphous SiO₂, with no vacuum. In the plane the Si₀.₇₅Ge₀.₂₅ has r²SCAN's lattice constant of Si (a = 5.444 Å). The alloy is ordered, but its atoms that bond to the film's anions are all Si, and so are those that bear H. Its band edges are those of a 16-atom cell of another order, which in r²SCAN lay within 0.06 eV (about 10% of the gap) of the mean of six random 64-atom ones. The film is one small, fully bonded network of about 2.2 g/cm³, which stands in for the glass. The channel's atoms with one, two and three bonds to O number 2, 5 and 2 at interface 1, and 2, 5 and 0 at interface 2. The cell has the bonds of a model of SiO₂ on Si(001). That is one of 48 networks that were annealed by switching bonds under a model of springs, with six H atoms on chosen sorts of site. The learned potential PET-MAD relaxed the lowest, and r²SCAN chose among eight for a low energy, a clean gap, a small field in the channel and a usual density. The cell was aged until 47 anneals and pushes with PET-MAD proposed nothing that r²SCAN put 0.01 eV lower. r²SCAN then relaxed its atoms and its period. A real interface has many local structures, and this is only one. The disorder of so small a cell leaves a built-in field of about 0.5 V/nm in the film, in HSE06, which shifts its levels with depth. The alloy's order has two planes of pure Si and two of half Ge in turn, which a trend with depth will follow. The three planes beside interface 2 have no Ge.", "method": "Plane-wave PAW DFT in our DFT code, with waves that fade out about a cutoff of 510 eV and end at 561, the one k-point (¼, ¼, ¼) and 0.01 eV of Gaussian smearing. The meta-GGA r²SCAN and the screened hybrid HSE06 each relaxed all the atoms, at a fixed lattice. The learned potential PET-MAD, which knows no charge, relaxed 78 starts near this site and proposed 18 forms. Rough neutral single points, and then the relaxed states' orbitals, suggested which charges could be stable with the Fermi level between about -1.6 and 2.5 eV on HSE06's scale below. No charge past ±4 was tried, nor past ±2 in a cell that differs from the clean one only by an O atom or an added H. r²SCAN relaxed the likeliest forms, and some that were built by rule, with the charge +1 or 0. In each charge that it held, it also relaxed any new form among the lowest two that another learned potential found from those forms and 32 or more distortions. That search had two rounds, whose starts and forms are counted together, repeats included. The second had more and other distortions, and handed up to twice as many forms to r²SCAN. HSE06 relaxed the lowest of them and further starts, with the charge +1 or 0. Each charge's lowest state was then solved again, in every functional, with a free spin and a search for lower electronic states. A charge counts only if it stays at the defect. Its periodic images are removed by this study's own solution of Komsa and Pasquarello's model, with a Gaussian charge and a fitted dipole between layers of calculated permittivity, lined up at the far atoms. As a check, HSE06 relaxed each state again in a cell of twice the area, without that search. A layer's band edges are calculated apart, in the same functional on a k-mesh, and lined up by the potential at its inner atoms. They are the bulk material's, and lack a thin layer's confinement, though a monolayer's are those of the lone sheet. A crystal's have r²SCAN's shift from spin–orbit coupling, which nothing else has, and a glass's lie in the tails of its bands. No energy has vibrations or temperature.", "known_errors": "Against 10 measured levels of dangling bonds at Si and SiC under SiO₂, HSE06 was 0.58 eV off on average (28% of the gap). That failed our check, as it did no better between like cases than predicting no change. On Si its +1/0 levels were on average 0.31 eV too low (28%), and its 0/−1 levels 0.13 eV too high (12%). On SiC those of a C adatom over a second-layer C, which may not be the measured centre, were 2.01 eV too high (62%). Against 46 measured levels of main-group defects in bulk crystals, placed in the middle of such stacks' channels, HSE06 gave a value for 43, and was 0.13 eV off on average (7% of the gap). That missed our marks, but beat predicting no change between like cases. Against 24 measured levels of transition metals placed likewise, HSE06 was 0.18 eV off on average (13% of the gap). That passed our check. Against 9 measured levels in insulators, which are less surely assigned, HSE06 gave a value for 7, and was 0.54 eV off on average (8% of the insulator's calculated gap), mostly too low. That missed our marks, but beat predicting no change between like cases. Against 36 measured valence offsets at insulators, HSE06 was 0.73 eV off on average (36% of their size), mostly too low. That missed our marks, but beat predicting no change between like cases. HSE06's isotropic hyperfine couplings were a median of 22% from 9 measured ones. That missed our marks, but beat predicting no change between like cases. A 4×4 k-mesh moved r²SCAN's formation energies of seven defects by up to 0.03 eV (about 1%) in a stack on Si that is 12 Å wide, and a Si vacancy's by 0.18 eV (about 5%) in one of 11 Å. The search for forms had one round unless the method says two, and it can miss a lower one, above all in a glass. After one round, a harder search put some charge over 0.1 eV lower in r²SCAN in 18 of 70 random defects, by 0.55 eV on average (19% of those formation energies) and up to 1.3. After two, a third round did so in 8 of 50 others, by 0.47 eV on average (23% of those formation energies) and up to 1.0. A state with fewer than two unpaired electrons had our DFT code's light search for lower electronic states, and its standard one lowered none of 180 such states. In 139 defects, VASP's r²SCAN levels on the same structures differed by 0.02 eV on average (0.8% of the first layer's HSE06 gap).", "notes": ["None of the other charges that were tried gave HSE06 a deep level in that range. This cell can't show a shallow level."], "conventions": "Edges, levels and orbitals count from each functional's own valence edge of Si₀.₇₅Ge₀.₂₅, where that layer comes nearest to the defect. A formation energy has the Fermi level there, and exchanges atoms with fcc Cu. A solid element has its r²SCAN structure, a dense k-mesh, and no spin unless it's Cr, Mn, Fe, Co or Ni. A hybrid's energy for a metal is a doubtful zero, as the program often warned there of an unstable state, and its search lowered Co and Ni by 0.1 to 0.3 eV an atom. Atoms keep their numbers in the clean stack. The near atoms' places count from the defect's centre, with z across the layers. Each is at its periodic image nearest that, so a bond may cross the cell's edge. An IAO charge is an atom's charge in our DFT code's intrinsic atomic orbitals.", "band_edges_eV": {"HSE06": {"Si₀.₇₅Ge₀.₂₅": {"valence": 0.0, "conduction": 0.91}, "amorphous SiO₂": {"valence": -4.39, "conduction": 3.08}}, "HISS": {"Si₀.₇₅Ge₀.₂₅": {"valence": 0.0, "conduction": 1.17}, "amorphous SiO₂": {"valence": -4.91, "conduction": 3.63}}, "TASK": {"Si₀.₇₅Ge₀.₂₅": {"valence": 0.0, "conduction": 0.84}, "amorphous SiO₂": {"valence": -4.14, "conduction": 4.36}}, "r²SCAN": {"Si₀.₇₅Ge₀.₂₅": {"valence": 0.0, "conduction": 0.57}, "amorphous SiO₂": {"valence": -3.77, "conduction": 2.59}}, "G₀W₀ from HSE06, in the bulk crystal, on HSE06's scale, with no like correction to the defect's levels": {"known_error": "G₀W₀'s edges aren't shown to be better than the hybrids'. It has no vertex terms or vibrations, its gap of Si is 1.41 eV, or 26% over the 1.12 measured at room temperature, and a start from r²SCAN made seven crystals' gaps 6 to 15% narrower.", "Si₀.₇₅Ge₀.₂₅": {"valence": -0.55, "conduction": 0.63}}}, "lowest held charges as the Fermi level rises through the gap of Si₀.₇₅Ge₀.₂₅": {"HSE06": ["+1"], "HISS": ["+1"], "TASK": ["+1"], "r²SCAN": ["+1"]}, "charge_states": [{"charge": "+1", "formation_energy_eV": {"HSE06": 0.89, "HISS": 0.8, "r²SCAN": 1.16}, "in_HSE06": {"net_spin_moment_mu_B": 0, "atoms": [{"atom": "Cu209", "bonds_angstrom": {"Si14": 2.361, "Si11": 2.368, "Si19": 2.403, "Si22": 2.431, "Si8": 2.435, "Ge25": 2.709}, "iao_charge": 0.76}], "new_bonds_angstrom": {"Si8–Cu209": 2.44, "Si11–Cu209": 2.37, "Si14–Cu209": 2.36, "Si19–Cu209": 2.4, "Si22–Cu209": 2.43, "Ge25–Cu209": 2.71}, "largest_move_of_a_host_atom_angstrom": {"within 5 Å": 0.12, "beyond": 0.05}, "included_correction_for_periodic_images_eV": 0.03, "near_atoms_angstrom": {"Cu209": [0.0, 0.0, 0.0], "Si14": [-2.3, 0.49, -0.15], "Si11": [0.53, -2.29, -0.29], "Si19": [1.94, -0.86, 1.12], "Si22": [-0.91, 1.84, 1.31], "Si8": [-1.37, -1.31, -1.53], "O154": [0.83, 0.7, -2.4], "Ge25": [0.53, 0.44, 2.62], "Si1": [1.71, 1.8, -1.55], "Si9": [0.45, 3.11, -0.07], "Si10": [3.25, 0.54, -0.29], "O185": [-1.1, -0.8, -3.08], "Si129": [0.0, 0.22, -3.72], "Si24": [-0.8, -3.6, 1.15], "Si23": [-3.65, -0.86, 1.18], "Si32": [-2.18, -2.2, 2.46], "Si40": [-0.88, -0.91, 3.95]}}, "change of HSE06's formation energy in a cell of twice the area, eV": -0.03}], "charges_tried_and_not_held": {"HSE06": {"0": "an electron lay in the stack's own empty states, wholly or in part"}, "r²SCAN": {"0": "an electron lay in the stack's own empty states, wholly or in part"}}, "agreement_of_the_functionals": {"formation_energies_of_one_sign": "1 of 1"}, "run_times": ["r²SCAN relaxation in our DFT code, 9 runs (208 to 209 atoms): 37 to 509 s each on 16 vCPUs (AMD EPYC, Intel Xeon).", "search of the defect's forms with the learned potential PET-MAD, 2 runs (209 atoms): 572 to 635 s each on 16 vCPUs (AMD EPYC).", "r²SCAN single point with a search for lower states in our DFT code, 2 runs (208 to 209 atoms): 97 to 204 s each on 16 vCPUs (AMD EPYC, Intel Xeon).", "r²SCAN rough single points on the proposed forms in our DFT code, 3 runs (209 atoms): 29 to 110 s each on 16 vCPUs (AMD EPYC).", "relaxations with a learned potential, and not DFT, 2 runs (209 atoms): 7 to 8 s each on one shared H100.", "HSE06 relaxation in our DFT code (208 atoms): 221 s on 16 vCPUs (AMD EPYC).", "HSE06 single point with a search for lower states in our DFT code, 2 runs (208 to 209 atoms): 34 to 37 s each on one H100.", "HSE06 relaxation in our DFT code, 3 runs (209 to 417 atoms): 17 to 33 s each on one H100.", "HISS single point with a search for lower states in our DFT code (209 atoms): 51 s on one H100.", "HISS single point with a search for lower states in our DFT code (208 atoms): 58 s on one H200.", "TASK single point with a search for lower states in our DFT code (209 atoms): 19 s on one H100.", "TASK single point with a search for lower states in our DFT code (208 atoms): 91 s on 16 vCPUs (AMD EPYC).", "HSE06 relaxation in our DFT code (416 atoms): 40 s on one H200."]}